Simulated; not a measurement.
{"formula": "MgSeO4", "space_group": "Cmcm", "property": "point defect", "of": {"defect": "interstitial Mg"}, "method": {"name": "r²SCAN supercell at one k-point, searched from several starting structures in PBEsol, corrected for its size, and set against HSE06's band edges", "program": "VASP 6.6.1, with our DFT code for the band edges and the permittivity, and pydefect 0.10.1 for the correction", "known_error": "This sort of defect wasn't checked systematically, but donors' levels deeper than 0.1 eV were 0.4 eV from measured ones on average, and anion vacancies' 0.6 eV; formation energies were 0.5 eV off for Schottky and Frenkel pairs, nearly all in halides, and a like calculation of neutral oxygen vacancies was 0.8 eV off."}, "notes": ["Charges from +2 to 0 were calculated, in a supercell of 96 atoms whose images lie 10.9 Å apart. There, at one mean-value k-point, away from Γ, VASP relaxed eight defect structures with PBEsol, and then, with r²SCAN, the best at each charge that the defect held. A relaxation stops, often at its first step in the second functional, once it is predicted to gain under 4 meV more in the first or 8 meV in the second, and that gain is counted. One that runs out of steps may have up to 50 meV left. The size correction (after Kumagai and Oba) uses a static permittivity of 5.5 to 9.4 by axis.", "The remaining notes are on the crystal's structure and ground state.", "The gap in r²SCAN is typically 20 to 30% too narrow, by our tests."], "caution": "Some of these results are doubtful; see the notes after them.", "values": {"host_band_gap_eV": 5.34, "stable_charges": [2, 1, 0], "further_charges_may_be_stable": true, "transition_levels": [{"charges": "+2/+1", "above_valence_band_eV": 3.19, "below_conduction_band_eV": 2.15}, {"charges": "+1/0", "above_valence_band_eV": 3.41, "below_conduction_band_eV": 1.94}], "formation_energy_with_fermi_level_at_valence_band_top_eV": {"+2": -3.14, "+1": 0.06, "0": 3.46}, "formation_energy_with_fermi_level_in_mid_gap_eV": 2.21, "growth_for_these_energies": {"chemical_potentials_from_elements_at_0_K_eV": {"Mg": -5.5}, "in_equilibrium_with": ["solid MgSeO₃ (structure by analogy)", "solid MgO from the Materials Project"]}, "opposite_growth": {"chemical_potentials_from_elements_at_0_K_eV": {"Mg": -6.14}, "in_equilibrium_with": ["solid MgSeO₃ (structure by analogy)", "solid MgSe₂O₅ from the Materials Project"], "adds_to_formation_energy_eV": 0.64}, "unpaired_electrons": {"+2": 0, "+1": 1, "0": 0}, "capture_of_a_carrier": {"charge_before": 1, "captures": "hole", "zero_phonon_line_eV": 3.19, "relaxation_energy_eV": 2.35, "mean_phonon_energy_meV": 51, "huang_rhys_factor": 46.4, "classical_barrier_to_nonradiative_capture_eV": 0.08, "emission_peak_if_radiative_eV": null, "emission_width_at_300_K_eV": null}}, "structure": {"cell": {"a": 5.441, "b": 8.197, "c": 6.504}, "sites": [["Mg", "4a", 0, 0, 0], ["Se", "4c", 0, 0.3517, 0.25], ["O", "8f", 0, 0.2444, 0.0406], ["O", "8g", 0.2472, 0.4717, 0.25]], "relaxed_in": "r²SCAN", "starting_structure": "a calculated one from the Materials Project"}, "ground_state": {"method": "r²SCAN", "program": "our DFT code", "energy_above_hull_meV_per_atom": 0, "magnetic_order": "none"}, "notes_on_the_results": {"notes": ["Aligned by the mean electrostatic potential, HSE06's valence-band top lies 0.88 eV below r²SCAN's, and its conduction-band bottom 0.48 eV above r²SCAN's, whose gap is 3.99 eV with the supercell's settings. Unless it is said below, a deep level stays put while those edges move, so its depth changes by that edge's shift.", "At a charge of +2, it has 6 O at 1.98 to 2.34 Å. At a charge of +1, with one unpaired electron and 87% of the atoms' spin on two O and one Se, it has 6 O at 2.03 to 2.43 Å. At a charge of 0, it has 6 O at 1.92 to 2.19 Å, and one O atom has moved 0.8 Å off its site.", "By these energies the crystal can't form from O₂ at 1000 K and 1 bar (−1.10 eV for O), so the growth that needs the least of that gas is taken, whether or not it is the best. From its element at 0 K, whatever else that would form, it costs 5.50 eV less.", "At a charge of +1 the defect can capture a hole from the valence-band top, which frees 3.19 eV. The atoms then move, by 4.8 amu^½ Å in mass-weighted distance, and give 2.35 eV to phonons, so the emission peaks at 0.85 eV. Of that relaxation, 0.33 eV is the correction for the cell's size, mostly for the ions' polarisation beyond it. The motion and its forces are only those within the cell. By the forces that set off that motion, the phonons' mean energy is 51 meV, and so the Huang–Rhys factor is 46. That makes the band 0.81 eV wide at half its height in the cold, and 0.93 eV at 300 K. The two states' parabolas cross 0.08 eV up, which is the classical barrier to capture without light. Any error in HSE06's gap passes into these energies. Stiff modes rule the phonons' mean energy, so the Huang–Rhys factor is a lower bound. By these energies so much of what the capture frees goes to phonons that it would hardly give light, so its peak and width are only for information. The hole is taken from its band's edge, though by this method it first traps itself in this crystal, by 0.73 eV, which would lower the zero-phonon line by as much. In our tests in GaN, this method's emission peaks were 0.15 to 0.9 eV too low.", "No run was made at a negative charge, since the search stops where PBEsol shows no level of the defect's own for more electrons, so such a state isn't ruled out.", "With the Fermi level less than 1.57 eV above the valence-band top its energy is below zero, so it would form until it had pushed the Fermi level back.", "The charge +1 is stable by only 0.11 eV, which is within this method's error, so it may not be stable at all. Only its likeliest places were calculated, so a lower one may have been missed. Only the nearest neighbours are listed, so longer bonds may be left out. HSE06 often makes so wide a gap too narrow, by a few tenths of an eV or, in the widest, by over 2 eV, so levels may lie further from one edge or both than is given, and one just inside the true gap may be missed. The edges' error also passes into the formation energies of charged states, and of those with a shallow or localised carrier."]}, "run_times": {"this_property": ["Our DFT code, r²SCAN single point (12 atoms, 60 k-points): 7 s on 4 vCPUs (AMD EPYC).", "Our DFT code, HSE06 single point with band energies (12 atoms, 45 k-points, bands at 2 k-points): 25 s on 16 vCPUs (AMD EPYC).", "Our DFT code, r²SCAN single point with band energies (12 atoms, 180 k-points, bands at 4 k-points): 11 s on 4 vCPUs (AMD EPYC).", "Our DFT code, r²SCAN DFPT Γ-point phonons, permittivity and Born charges with their ground state (12 atoms, 60 k-points, further k-points of its own for the field's response): 22 s on 16 vCPUs (AMD EPYC).", "pydefect, finite-size charge corrections, 10 runs: 2 to 3 s each on 4 vCPUs (AMD EPYC), summing to 26 s.", "Its runs, timed or not, include those on the perfect crystal, and any on an element, but not those behind its hull of competing phases."]}}